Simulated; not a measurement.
{"formula": "IrSbTe", "space_group": "P2_1/c", "property": "refractive index and optical absorption", "method": {"name": "r²SCAN by independent particles, moved to HSE06's gap, without excitons, local fields, phonons or spin–orbit coupling", "program": "dft", "known_error": "In our tests on 54 crystals with direct gaps over 1.2 eV, it missed the refractive index measured below the gap by 3% on average, while Abbe numbers were about a quarter too high, and absorption near the edge was often only half the measured."}, "notes": ["If p, d or f levels of Ir, Sb and Te form a band edge, spin–orbit coupling mixes them, which can brighten a weak or forbidden transition, though not one that parity forbids, and can shrink the spread between polarisations.", "The onsets share the error of HSE06's gap. In our tests on nine compounds of Pd, Pt or Ir without moments, none an oxide, fluoride or chloride, HSE06 missed the measured gap by 0.3 eV on average, either way.", "Coordinates of k are in the reciprocal axes of the conventional cell."], "caution": "Some of these results are doubtful; see the notes after them.", "values": {"refractive_index_at_long_wavelengths": 3.99, "electronic_permittivity": 15.9, "refractive_index_at_589_nm": 5.11, "refractive_index_at_589_nm_by_polarisation": {"at 51° from c": 4.9, "at 36° from a": 5.23, "along b": 5.21}, "birefringence_at_long_wavelengths": 0.18, "birefringence_at_589_nm": 0.33, "abbe_number": null, "onset_of_direct_absorption_at_1_per_μm_eV": 1.58, "onset_above_band_gap_eV": 1.12, "onset_of_direct_absorption_at_10_per_μm_eV": 1.93, "direct_absorption_at_589_nm_per_μm": 18, "efficiency_of_an_ideal_solar_cell_0.5_μm_thick_by_direct_absorption_percent": 5.3}, "structure": {"cell": {"a": 6.699, "b": 6.44, "c": 6.685, "beta": 104.81}, "sites": [["Ir", "4e", 0.2479, 0.0032, 0.2504], ["Sb", "4e", 0.1359, 0.1335, 0.8637], ["Te", "4e", 0.3557, 0.6291, 0.1454]], "relaxed_in": "r²SCAN", "starting_structure": "a calculated one from the Alexandria database"}, "ground_state": {"method": "r²SCAN", "program": "dft", "energy_above_hull_meV_per_atom": 0, "magnetic_order": "none"}, "notes_on_the_results": {"notes": ["Every transition is moved up by 0.36 eV, which makes the least direct gap 1.05 eV, as in HSE06. The band gap in HSE06 is 0.46 eV, and without phonons nothing is absorbed between the two.", "The transition across r²SCAN's least direct gap, at the zone-boundary point k = (0.5, 0.5, −0.5), is forbidden or nearly so: its Kane energy 2|p|²/m is under 0.01 eV. The first transition at that point whose mean Kane energy is 1 eV or more lies 0.80 eV higher.", "Direct absorption that is under 1 per μm, but can still matter in a thick piece, begins at the least direct gap of 1.05 eV.", "Some polarisation reaches 1 per μm at 1.53 eV, and at 1.62 eV all of them do, a spread of 0.09 eV. The first polarisation lies at 20° from c and the last nearly perpendicular to the bc plane, 74° apart.", "Up to 8 eV, the mean ε₂, smoothed by 0.1 eV, has a peak of 23 at 3.3 eV.", "Light of 589 nm lies above the direct gap, so the index there is the real part of a complex one, which we haven't tested and which can change fast with the wavelength. The mean index doesn't rise from 656 nm to 486, where it is 5.16 and 5.04, so it has no Abbe number.", "Sunlight (AM1.5G) offers 66.8 mA/cm² above the band gap of 0.46 eV, of which a film 500 nm thick on a mirror, with no reflection at its front, absorbs 31.1 by direct transitions. With only the radiative loss of a perfect absorber with that gap, a film's efficiency would be 5.3%. With so indirect a gap a real film also absorbs with a phonon's help, as silicon does, and could be far more efficient.", "Spin–orbit coupling, which is left out, narrows the least direct gap by 0.19 eV, and may move the onsets by as much. A solar cell's efficiency could be far from this one.", "The remaining notes are on the crystal's structure and ground state.", "Without spin–orbit coupling, a narrow gap in r²SCAN of a compound of Sb, Te, Hg or Tl can be too wide as well as too narrow."]}, "run_times": {"this_property": ["HSE06 single point with band energies (12 atoms, 64 k-points, bands at 2 k-points): 38 s on 16 vCPUs (Intel Xeon).", "HSE06 single point (12 atoms, 64 k-points): 23 s on 16 vCPUs (AMD EPYC).", "r²SCAN single point with independent-particle optics (12 atoms, 126 k-points, 168 bands, k·p interpolation between the k-points): 4.7 min on 4 vCPUs (Intel Xeon).", "r²SCAN single point with independent-particle optics (12 atoms, 126 k-points, 1 k-point for the optics, 38 empty bands): 91 s on 4 vCPUs (Intel Xeon).", "Together these used 41 vCPU-minutes."]}}